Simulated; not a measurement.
{"formula": "Sr3Si2As4", "space_group": "C2/c", "property": "effective masses", "method": {"name": "r²SCAN+rVV10 without spin–orbit coupling or phonons, as the bare bands' conductivity masses, averaged over each edge's carriers at 300 K", "program": "The DFT code and BoltzTraP2 26.3.1", "known_error": "In our tests against HSE06 with spin–orbit coupling, r²SCAN's mean masses were 8% off for the electrons of 12 semiconductors and 13% off for the holes of nine, which were mostly too light."}, "notes": ["A carrier's mass is the harmonic mean over directions.", "The distance to the next band is the least at one k-point, among the states within 0.1 eV of the edge.", "The remaining notes are on the crystal's structure and ground state.", "The gap in r²SCAN+rVV10 is typically 20 to 30% too narrow, by our tests."], "values": {"electron_mass_mₑ": 0.42, "electron_masses_by_direction_mₑ": {"along b": 0.24, "at 7° from a": 0.38, "at 7° from the normal to the ab plane": 2.9}, "electron_density_of_states_mass_mₑ": 0.63, "effective_density_of_conduction_states_at_300_K_per_cm3": 1.3e+19, "conduction_bottom_at": "Γ", "distance_to_the_next_conduction_band_eV": 0.89, "hole_mass_mₑ": 0.68, "hole_masses_by_direction_mₑ": {"at 9° from c": 0.31, "at 9° from the normal to the bc plane": 1.4, "along b": 2.3}, "hole_density_of_states_mass_mₑ": 0.93, "effective_density_of_valence_states_at_300_K_per_cm3": 2.2e+19, "valence_top_at": "Γ", "distance_to_the_next_valence_band_eV": 0.07}, "structure": {"cell": {"a": 9.197, "b": 16.824, "c": 7.373, "beta": 122.49}, "sites": [["Sr", "4e", 0, 0.0582, 0.25], ["Sr", "4e", 0, 0.5655, 0.25], ["Sr", "4e", 0, 0.8136, 0.25], ["Si", "8f", 0.1514, 0.3209, 0.3441], ["As", "8f", 0.245, 0.4334, 0.2523], ["As", "8f", 0.2467, 0.1968, 0.2816]], "relaxed_in": "r²SCAN+rVV10", "starting_structure": "a measured one from the Crystallography Open Database"}, "ground_state": {"method": "r²SCAN+rVV10", "program": "dft", "energy_above_hull_meV_per_atom": 0, "magnetic_order": "none"}, "run_times": {"this_property": ["r²SCAN+rVV10 single point with band energies, 6 runs (18 atoms, 3×3×3 k-mesh): from 12 s (bands at 39 k-points) to 35 s (bands at 320 k-points) on 16 vCPUs (AMD EPYC), summing to 2.5 min.", "BoltzTraP2, band interpolation and Boltzmann transport (18 atoms, 6 bands, 784 irreducible k-points): 19 s on 4 vCPUs (AMD EPYC).", "Together these used 41 vCPU-minutes."]}}